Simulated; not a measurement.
{"what": "The passage of one Zn atom through monolayer h-BN with a 21.8° tilt boundary of pentagons and heptagons, with N–N bonds.", "series": ["Metals through monolayer h-BN with a 21.8° tilt boundary of pentagons and heptagons, with N–N bonds (the metal changes)", "Zn through openings in monolayer h-BN (the opening changes)"], "method": "Plane-wave PAW DFT in our DFT code, with a smooth cutoff about 510 eV, Gaussian smearing of 0.01 eV, a dipole correction and a search for lower electronic states at each minimum and top. Structures, and every value that names no other method, are from r²SCAN+rVV10 on Γ alone, at its own lattice constant. The values of HSE06+rVV10, rev-vdW-DF2, RPBE are single points at those structures, and not their own minima or saddles. HSE06's rVV10 has our DFT code's own fitted damping. RPBE has no dispersion. The periodic cell is neutral, with one guest, and the sheet free-standing, with no substrate, metal film or field. Energies are static, with no zero-point or thermal terms, and with collinear spin and no spin–orbit coupling.", "search": "The learned potential PET-MAD-S 1.6 proposed the structures: it dropped the atom on up to ten spots of each face (or of one, where they're alike) and put it at 16 random places in the sheet, all within 2.3 Å of the defect's middle, and relaxed 15 ways through, of which 3 had their minima relaxed in DFT. The minima and tops given here were then relaxed in r²SCAN+rVV10, with every atom free and the cell fixed, the tops by a climbing elastic band. The atom was also dropped into the widest channel in r²SCAN+rVV10 itself. The path is the lowest over all those hops, which may be joined through copies by symmetry. Hops that looked far lower than the highest weren't climbed. No path was tried on which the atom stays behind in place of one of the sheet's, so a lower route may exist.", "lab_check": "The barriers are unchecked, as we found no measured one for a metal's passage through a known opening. Against related measurements, mostly on supported sheets or bulk crystals, r²SCAN+rVV10 missed two of our marks. Taking a top under the free atom's energy plus 0.3 eV as passable, it gave 4 of 5 reported outcomes (3 of them inferred with DFT's help), but not the only one that was blocked, Au at bilayer silica. For K on graphene it gave a binding 46% (0.46 eV) stronger, and a height just over 7% lower, than those on graphite, against marks of 25% and 7%. It met our marks on 6 bond lengths in graphene's holes (1.2% off on average; 4 are EXAFS fits of N-doped carbon powders) and on adatoms' sites and magnetism (5 of 6 right, but not Co's site).", "known_errors": "The search can miss a lower path or minimum. A second one, with other random starts and twice the effort, moved 5 of 58 random cases' barriers by over 0.1 eV: one down by 0.4 eV (53%), and four up by 8 to 14%. Another learned potential led DFT to a barrier over 0.1 eV lower in 2 of 27 (by 4 to 5%), and to such a deeper minimum in 1 of 28 (by 7% of its binding). Cells about twice as large moved 10 barriers by 0.05 eV on average (1.5% of their mean, but 45% of the smallest), and their binding energies by up to 7%, though the cases that depend most on the k-mesh weren't among them. In 4 cases VASP, on the same structures, differed by up to 0.02 eV in the barrier (at most 8%) and up to 0.13 eV in the binding energy (29% of that one).", "definitions": "A minimum counts if the guest has pulled none of the sheet's atoms from its place and lies within 3.1 Å of the defect's axis, or else only where no other was found. A landing is the lowest such one that an atom dropped from that side relaxed into, which can lie within the sheet, or at which the proposed paths stopped at over 0.5 Å from the middle on that side, if the way from there has the same top. A barrier is the path's top over that landing, so it leaves out the energy to get away again afterwards. The binding energy is the free atom's and the empty sheet's, less that of the deepest minimum that counts, which needn't lie on the path. A height is over the sheet's middle plane, as that lies about the atom. The solid metal is hcp Zn.", "empty_sheet": {"cell": "B48N48", "unstrained_lattice_constant_A": 2.499, "faces_are_alike": false, "widest_straight_channel_radius_to_the_nuclei_A": 1.58, "buckling_A": 2.12, "cell_moment_muB": {"r²SCAN+rVV10": 0.0, "HSE06+rVV10": 0.0, "rev-vdW-DF2": 0.0, "RPBE": 0.0}, "highest_filled_and_lowest_empty_level_from_the_upper_vacuum_eV": {"r²SCAN+rVV10": [-5.38, -2.06], "HSE06+rVV10": [-5.95, -1.81]}, "about": "The cell holds two opposed boundaries, 9.7 Å apart, and its sides were relaxed before the guest came. The second has the other element's like bonds, and the levels can be its."}, "free_atom_moment_muB": {"r²SCAN+rVV10": 0.0, "HSE06+rVV10": 0.0, "rev-vdW-DF2": 0.0, "RPBE": 0.0}, "energies": {"barrier_from_above_eV": {"r²SCAN+rVV10": 2.86, "HSE06+rVV10": 3.31, "rev-vdW-DF2": 3.36, "RPBE": 3.16}, "barrier_from_below_eV": {"r²SCAN+rVV10": 2.82, "HSE06+rVV10": 3.27, "rev-vdW-DF2": 3.31, "RPBE": 3.16}, "binding_energy_eV": {"r²SCAN+rVV10": 0.19, "HSE06+rVV10": 0.18, "rev-vdW-DF2": 0.16, "RPBE": -0.12}, "top_over_the_free_atom_eV": {"r²SCAN+rVV10": 2.67, "HSE06+rVV10": 3.13, "rev-vdW-DF2": 3.19, "RPBE": 3.27}, "deepest_minimum_over_the_solid_metal_eV": {"r²SCAN+rVV10": 1.49}, "top_over_the_solid_metal_eV": {"r²SCAN+rVV10": 4.35}, "deepest_minimum_over_an_adatom_on_the_perfect_sheet_eV": {"r²SCAN+rVV10": -0.05, "HSE06+rVV10": -0.04, "rev-vdW-DF2": -0.04, "RPBE": 0.02}, "top_over_an_adatom_on_the_perfect_sheet_eV": {"r²SCAN+rVV10": 2.81, "HSE06+rVV10": 3.27, "rev-vdW-DF2": 3.31, "RPBE": 3.17}}, "agreement": {"barrier_from_above": "The 4 functionals span 0.50 eV (17% of r²SCAN+rVV10's value), and agree on the sign.", "binding_energy": "The 4 functionals span 0.31 eV (163% of r²SCAN+rVV10's value), and differ in sign.", "top_over_the_free_atom": "The 4 functionals span 0.60 eV (22% of r²SCAN+rVV10's value), and agree on the sign."}, "rates": {"about": "log₁₀ of the passages a second of an atom at the upper landing, by Arrhenius's law with an assumed, and not calculated, attempt frequency of 10¹³ per second. It leaves out getting away on the far side, and the atom's leaving by easier ways.", "at_100_C": {"r²SCAN+rVV10": -25.6, "HSE06+rVV10": -31.7, "rev-vdW-DF2": -32.4, "RPBE": -29.7, "spread_in_decades": 6.8}, "at_400_C": {"r²SCAN+rVV10": -8.4, "HSE06+rVV10": -11.8, "rev-vdW-DF2": -12.2, "RPBE": -10.7, "spread_in_decades": 3.7}}, "landing_from_above": {"height_A": 3.05, "nearest_neighbours_A": {"N": [3.34, 3.35], "B": [3.38, 3.38]}, "guest_hirshfeld_moment_muB": 0.0, "guest_bader_charge_e": 0.04, "largest_move_of_a_sheet_atom_A": 0.04, "cell_moment_muB": {"r²SCAN+rVV10": 0.0, "HSE06+rVV10": 0.0, "rev-vdW-DF2": 0.0, "RPBE": 0.0}, "highest_filled_and_lowest_empty_level_from_the_upper_vacuum_eV": {"r²SCAN+rVV10": [-5.44, -2.09], "HSE06+rVV10": [-6.01, -1.84]}}, "landing_from_below": {"height_A": -3.17, "nearest_neighbours_A": {"N": [3.29, 3.31], "B": [3.64, 3.65]}, "guest_hirshfeld_moment_muB": 0.0, "guest_bader_charge_e": 0.03, "largest_move_of_a_sheet_atom_A": 0.05, "cell_moment_muB": {"r²SCAN+rVV10": 0.0, "HSE06+rVV10": 0.0, "rev-vdW-DF2": 0.0, "RPBE": 0.0}, "highest_filled_and_lowest_empty_level_from_the_upper_vacuum_eV": {"r²SCAN+rVV10": [-5.4, -2.05], "HSE06+rVV10": [-5.97, -1.81]}}, "top_of_the_path": {"height_A": -1.03, "nearest_neighbours_A": {"N": [1.84, 1.93, 1.99], "B": [2.16]}, "guest_hirshfeld_moment_muB": 0.0, "guest_bader_charge_e": 1.15, "sheet_bonds_opened": ["N–N from 1.43 to 2.89 Å", "B–N from 1.45 to 2.36 Å"], "largest_move_of_a_sheet_atom_A": 1.93, "cell_moment_muB": {"r²SCAN+rVV10": 0.0, "HSE06+rVV10": 0.0, "rev-vdW-DF2": 0.0, "RPBE": 0.0}, "highest_filled_and_lowest_empty_level_from_the_upper_vacuum_eV": {"r²SCAN+rVV10": [-5.45, -2.19], "HSE06+rVV10": [-6.02, -2.01]}, "energy_of_bending_the_sheet_alone_eV": 7.54}, "path": {"about": "From above to below, in r²SCAN+rVV10. Energies count from the landing from above, and the images' include the smearing's entropy.", "steps": [{"minimum_eV": 0.0, "height_A": 3.05, "nearest_neighbours_A": {"N": [3.34, 3.35], "B": [3.38, 3.38]}}, {"hop": "not climbed, as it looked far lower than the highest"}, {"minimum_eV": 0.01, "height_A": 3.09, "nearest_neighbours_A": {"N": [3.23, 3.28], "B": [3.5, 3.58, 3.59]}}, {"hop": "climbed", "top_eV": 2.66, "images_height_A": [3.09, 3.15, 3.14, 2.64, 2.28, 2.02, 1.63, 1.17, 1.15], "images_eV": [0.01, 0.0, 0.02, 0.24, 1.26, 2.38, 2.66, 2.16, 2.15], "images_cell_moment_muB": [0.0, 0.0, 0.0, 0.0, 0.0, 0.0, 0.0, 0.0, 0.0]}, {"minimum_eV": 2.15, "height_A": 1.15, "nearest_neighbours_A": {"N": [1.82, 2.06, 2.07], "B": [2.09]}}, {"hop": "climbed", "top_eV": 2.66, "images_height_A": [1.15, 1.13, 1.02, 0.14, -0.45], "images_eV": [2.15, 2.21, 2.66, 2.65, 2.59], "images_cell_moment_muB": [0, 0, 0, 0, 0]}, {"minimum_eV": 2.59, "height_A": -0.45, "nearest_neighbours_A": {"N": [1.83, 1.84, 1.99], "B": [2.15]}}, {"hop": "climbed", "top_eV": 2.86, "images_height_A": [-0.45, -1.03, -1.47, -1.74, -1.75], "images_eV": [2.59, 2.86, 1.78, 1.28, 1.25], "images_cell_moment_muB": [0, 0, 0, 0, 0]}, {"minimum_eV": 1.25, "height_A": -1.75, "nearest_neighbours_A": {"N": [1.81, 1.81]}}, {"hop": "climbed", "top_eV": 2.15, "images_height_A": [-1.75, -1.89, -2.12, -2.33, -2.91, -3.19, -3.17], "images_eV": [1.25, 1.56, 1.48, 2.17, 0.15, 0.04, 0.04], "images_cell_moment_muB": [0.0, 0.0, 2.0, 1.1, 0.0, 0.0, 0.0], "its_dips_relaxed": [{"minimum_eV": 1.48, "height_A": -2.12, "nearest_neighbours_A": {"N": [1.98, 1.98]}}]}, {"minimum_eV": 0.04, "height_A": -3.17, "nearest_neighbours_A": {"N": [3.29, 3.31], "B": [3.64, 3.65]}}], "crosses_this_far_from_the_axis_A": 1.0, "higher_paths_tops_eV": [3.18, 3.18]}, "structures": {"about": "Cartesian positions in Å, from r²SCAN+rVV10, of the guest and of 24 of the sheet's atoms about its way.", "cell": [[13.253, 0.0, 0.0], [0.0, 19.338, 0.0], [0.0, 0.0, 14.0]], "empty": ["N -3.33 2.40 -0.68", "B -2.83 1.11 -0.91", "N -1.46 0.71 -0.86", "N 0.97 1.36 -0.62", "B -0.44 1.68 -0.63", "N -0.94 3.06 -0.43", "B -2.35 3.40 -0.40", "B 1.88 2.52 -0.53", "B 3.79 -1.11 -0.91", "B -2.35 -3.40 -0.40", "N -0.94 -3.06 -0.43", "N 2.93 0.00 -1.04", "B 3.79 1.11 -0.91", "B -0.01 -4.13 -0.19", "N -1.46 -0.71 -0.86", "B -0.44 -1.68 -0.63", "N 0.97 -1.36 -0.62", "B 1.54 0.00 -0.78", "N 1.41 -3.86 -0.24", "B 1.88 -2.52 -0.53", "N 3.30 -2.40 -0.68", "N -3.33 -2.40 -0.68", "B -2.83 -1.11 -0.91", "N -3.70 0.00 -1.04"], "landing_from_above": ["Zn -2.42 -0.05 2.23", "N -3.33 2.39 -0.67", "B -2.83 1.11 -0.93", "N -1.46 0.72 -0.89", "N 0.97 1.36 -0.61", "B -0.44 1.68 -0.62", "N -0.94 3.05 -0.41", "B -2.35 3.40 -0.38", "B 1.88 2.52 -0.50", "B 3.79 -1.10 -0.92", "B -2.35 -3.40 -0.43", "N -0.94 -3.06 -0.46", "N 2.93 0.00 -1.04", "B 3.79 1.11 -0.89", "B -0.01 -4.13 -0.21", "N -1.46 -0.71 -0.91", "B -0.44 -1.68 -0.66", "N 0.97 -1.36 -0.64", "B 1.54 0.00 -0.78", "N 1.41 -3.85 -0.26", "B 1.88 -2.52 -0.55", "N 3.30 -2.39 -0.70", "N -3.33 -2.40 -0.72", "B -2.83 -1.11 -0.95", "N -3.70 0.00 -1.07"], "landing_from_below": ["Zn -0.38 -0.09 -3.87", "N -3.33 2.40 -0.72", "B -2.83 1.10 -0.92", "N -1.46 0.71 -0.85", "N 0.97 1.36 -0.63", "B -0.44 1.68 -0.64", "N -0.94 3.06 -0.47", "B -2.35 3.41 -0.44", "B 1.88 2.52 -0.56", "B 3.79 -1.11 -0.90", "B -2.35 -3.40 -0.35", "N -0.94 -3.06 -0.38", "N 2.93 -0.01 -1.05", "B 3.79 1.10 -0.94", "B -0.01 -4.13 -0.13", "N -1.46 -0.72 -0.82", "B -0.44 -1.68 -0.59", "N 0.97 -1.36 -0.59", "B 1.54 0.00 -0.78", "N 1.41 -3.85 -0.19", "B 1.88 -2.52 -0.49", "N 3.30 -2.40 -0.65", "N -3.33 -2.39 -0.63", "B -2.83 -1.11 -0.88", "N -3.70 -0.01 -1.04"], "top_of_the_path": ["Zn -0.41 -0.31 -2.25", "N -3.25 2.33 -0.59", "B -2.73 1.14 -1.23", "N -1.34 1.09 -1.52", "N 1.00 1.46 -0.74", "B -0.42 1.88 -0.82", "N -0.89 3.12 -0.25", "B -2.31 3.38 -0.23", "B 1.92 2.56 -0.44", "B 3.81 -1.07 -0.98", "B -2.49 -3.52 -0.60", "N -1.08 -3.38 -0.96", "N 2.99 0.06 -1.01", "B 3.85 1.14 -0.77", "B -0.03 -4.24 -0.47", "N -1.85 -1.56 -2.56", "B -1.05 -2.34 -1.83", "N 0.97 -1.28 -1.20", "B 1.57 0.07 -0.97", "N 1.36 -3.86 -0.60", "B 1.82 -2.49 -0.95", "N 3.28 -2.38 -0.91", "N -3.40 -2.44 -0.88", "B -2.99 -1.29 -1.66", "N -3.63 -0.02 -1.40"]}, "run_times": ["relaxation with r²SCAN+rVV10 in our DFT code (2 atoms): 4 s on 8 vCPUs (AMD EPYC).", "starting structures, relaxed by the learned potential PET-MAD-S 1.6 (96 atoms): 104 s on 4 vCPUs (AMD EPYC).", "relaxation with r²SCAN+rVV10 in our DFT code (96 atoms): 42 s on 16 vCPUs (AMD EPYC).", "r²SCAN+rVV10 relaxations in our DFT code, with searches for lower electronic states, 20 runs (96 to 97 atoms): 32 to 1,045 s each on 16 vCPUs (AMD EPYC, Intel Xeon).", "a search for resting places and paths, by the learned potential PET-MAD-S 1.6 (97 atoms): 1,902 s on 8 vCPUs (AMD EPYC).", "r²SCAN+rVV10 climbing elastic band in our DFT code, with a search for lower electronic states at its top, 15 runs (97 atoms): 180 to 4,832 s each on 16 vCPUs (AMD EPYC, Intel Xeon).", "single points in our DFT code, with searches for lower electronic states, by r²SCAN+rVV10, rev-vdW-DF2, RPBE, 5 runs (1 to 97 atoms): 21 to 113 s each on 16 vCPUs (AMD EPYC).", "HSE06+rVV10 single point in our DFT code, started from r²SCAN+rVV10's, with searches for lower electronic states, 3 runs (97 atoms): 22 to 26 s each on one H100.", "single points in our DFT code, with searches for lower electronic states, by r²SCAN+rVV10 (96 atoms): 267 s on 16 vCPUs (AMD EPYC).", "HSE06+rVV10 single point in our DFT code, started from r²SCAN+rVV10's, with searches for lower electronic states, 2 runs (1 to 96 atoms): 18 to 19 s each on one H200.", "r²SCAN+rVV10 relaxation of the solid metal in our DFT code (2 atoms): 8 s on 8 vCPUs (AMD EPYC)."]}